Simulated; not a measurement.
{"step": "MoH(Cp)* → MoH* + (Cp)*", "abbreviations": {"Cp": "cyclopentadienyl, C5H5"}, "face": "tetragonal MoSi₂(110)", "about": "Part of a network of reactions for the thermal atomic layer deposition of MoSi2 on itself. The slab was cut from the crystal at rev-vdW-DF2's lattice (a = 3.215, c = 7.867 Å), and is 6.8 Å thick, with its lowest 50% of atoms held and Mo and Si outermost. In rev-vdW-DF2 its surface energy is 8% above that of the lowest face that was tried, (112), at chemical potentials midway between those of the film's equilibria with its two neighbouring solids. In rev-vdW-DF2's tests of this slab with Cl, CO and an adatom, a finer k-mesh than the energies' moved an energy of adsorption by up to 0.005 eV (0.2%), a wider cell (where the site was the same) by 0.007 eV (0.3%), and more held layers by 0.04 eV (2.1%), where the percentages are of those energies' mean size. The film is taken to be this form of the crystal, though it may grow in another, or be amorphous.", "method": "Plane-wave PAW DFT in our DFT code. rev-vdW-DF2 made the structures and vibrations, from starts that learned potentials proposed, and r²SCAN+rVV10, optB88-vdW and RPBE are single points on those structures. optB88-vdW is close kin to rev-vdW-DF2, so their agreement shows little, and RPBE has no dispersion, so it binds large fragments too weakly. A star marks what is adsorbed. Each fragment is alone in its cell on a clean face, where a film that grows is crowded and rough. Energies are electronic, with no zero-point energy unless they say so. The slab is Mo28Si56, with its lowest 42 atoms held, in a cell of 1.25 nm² by 25 Å, with a dipole correction. Its k-mesh is 2×2 shifted for structures and 3×3 for energies, which are extrapolated from a Gaussian smearing of 0.2 eV. Each energy had a search for lower electronic states. rev-vdW-DF2's also tested for a magnet, and the other methods have spin only where it found one. Wavenumbers are with the slab held still, so by the reduced mass the stretch of a bond to one of its atoms is too low, by up to about half where that atom is much the lighter. Reactants and products are each at their lowest found, and apart, from runs that aren't among those timed here. Atoms count as bonded within 1.22 times the sum of their covalent radii plus 0.1 Å, and hollows of different stacking aren't told apart.", "search": "The learned potential PET-MAD began 32 scans, and refined the lowest, which it also tried at 24 other places. Another learned potential climbed from 32 copies of the lowest tops. DFT tried 3 of the lowest paths, and a lower one may exist. Moves between sites and conformers are taken to be faster than the step. One calculator jumped between all these structures, which is the likely cause of any warning on its trajectory's energy.", "known_errors": ["Against 15 barriers of small molecules on Ru, Rh, Ir and NiAl, derived from measurements (three are those of functionals that match molecular beams, one of them RPBE), the mean absolute error was 0.41 eV (46% of the mean size) in rev-vdW-DF2, 0.50 (55%) in r²SCAN+rVV10, 0.35 (39%) in optB88-vdW and 0.16 (18%) in RPBE. On average rev-vdW-DF2 put the 7 from the gas 0.56 eV (77%) too low, the 5 splittings on the surface 0.29 eV (31%) too low and the 3 recombinations 0.28 eV (22%) too high. In rev-vdW-DF2, 29 differences between them of over 0.2 eV (0.87 on average) were 58% off, and 86% had the right sign. So rev-vdW-DF2 missed our pass mark (0.2 eV and 25%, with differences under 50% off and 85% right in sign). RPBE met it. Trends between faces are barely tested. No measured case had a halogen, a precursor or a large ligand, or was on Mo or a silicide.", "In all 26 whole reactions that were checked against tabulated enthalpies (of metal halides, carbonyls and RuO₄), all four methods put the way from the gaseous precursor to the film too far uphill, by a mean 1.6 to 1.9 eV a molecule (47% to 57% of the mean size). Their spread doesn't show this error, and how it's shared among the steps is unknown.", "A random 162 steps were searched again on PET-MAD alone, about three times as hard and from another seed. In rev-vdW-DF2 its top was over 0.1 eV lower (about 14% of a typical barrier) in 24, and that much higher in 11. Only 10 of the lower ones were converged saddles that lead to the products, and those were at most 0.5 eV lower.", "As a test of the program alone, VASP made r²SCAN+rVV10 single points on the same structures for 1099 steps of smaller fragments without spin. Its barriers differed from our DFT code's by a mean 0.004 eV (0.6% of their mean size), and by at most 0.03."], "outcome": "The top is a saddle that was converged on DFT's forces, with a negative curvature along its mode. DFT relaxations from its two sides gave the structures before and after it. Those could stop at 0.05 eV/Å, so either may be a shelf and no true minimum.", "top_above_the_reactants_eV": {"rev-vdW-DF2": 2.76, "r²SCAN+rVV10": 3.06, "optB88-vdW": 2.64, "RPBE": 2.9, "range": "0.42 eV, 15% of their mean size (0.42 eV without RPBE)"}, "reaction_energy_eV": {"rev-vdW-DF2": 2.22, "r²SCAN+rVV10": 2.44, "optB88-vdW": 2.24, "RPBE": 2.56, "range": "0.34 eV, 14% of their mean size (0.22 eV without RPBE)", "signs": "agree"}, "rates": {"about": "By transition-state theory, at kT/h over the highest in free energy of the top and the two sides, with no tunnelling, diffusion or count of equivalent paths. Where two fragments meet, a constant is per site, and is to be multiplied by both coverages. The adsorbate's atoms vibrate harmonically on a rigid slab, with imaginary modes and those under 50 cm⁻¹ raised to that, which understates the entropy of what is loosely bound.", "°C": [200, 300, 400], "forward": {"rev-vdW-DF2_zero_point_change_to_the_top_eV": -0.07, "rev-vdW-DF2_prefactor_over_the_top_at_300_°C_per_s": "3.4e+13", "log10_rate_constant_per_s": {"rev-vdW-DF2": [-15.2, -10.1, -6.5], "r²SCAN+rVV10": [-18.5, -12.8, -8.8], "optB88-vdW": [-14.0, -9.1, -5.7], "RPBE": [-16.7, -11.4, -7.6], "range": [4.5, 3.7, 3.1], "range_without_RPBE": [4.5, 3.7, 3.1]}}, "backward": {"rev-vdW-DF2_zero_point_change_to_the_top_eV": -0.02, "rev-vdW-DF2_prefactor_over_the_top_at_300_°C_per_s": "1.3e+14", "log10_rate_constant_per_s": {"rev-vdW-DF2": [8.5, 9.6, 10.3], "r²SCAN+rVV10": [7.7, 8.9, 9.7], "optB88-vdW": [10.0, 10.8, 11.4], "RPBE": [10.6, 11.3, 11.8], "range": [2.9, 2.4, 2.1], "range_without_RPBE": [2.3, 1.9, 1.7]}}}, "in_rev-vdW-DF2": {"apart": {"MoH(Cp)*": "Mo to 2 Mo and 2 Si; C to 1 Mo; H to 1 Mo (×2)", "MoH*": "Mo to 2 Mo and 2 Si; H to 1 Mo", "(Cp)*": "C to 1 Mo (×3); C to 1 Si (×2)"}, "along_the_path": {"before": {"eV_against_the_top_on_the_structures_mesh": -2.72, "parting_Mo1–C4_Å": 2.32, "bonded": "Mo to 2 Mo and 2 Si; C to 1 Mo; H to 1 Mo (×2)"}, "top": {"eV_against_the_top_on_the_structures_mesh": 0.0, "parting_Mo1–C4_Å": 3.25, "bonded": "Mo to 2 Mo and 2 Si; C to 1 Si; C to 1 Mo; H to 1 Mo"}, "after": {"eV_against_the_top_on_the_structures_mesh": -0.15, "parting_Mo1–C4_Å": 3.98, "bonded": "Mo to 2 Mo and 2 Si; C to 1 Si; H to 1 Mo"}}, "at_the_top": {"bonds_to_the_slab_Å": {"Mo1–Si(s)": [2.3, 2.4], "Mo1–Mo(s)": [2.46, 3.34], "C8–Si(s)": [2.42], "C10–Mo(s)": [2.58], "H12–Mo(s)": [1.87]}, "own_bonds_Å": {"C2–C4": 1.42, "C4–C6": 1.41, "C6–C8": 1.41, "C2–C10": 1.42, "C8–C10": 1.46, "Mo1–H12": 1.88}, "bader_charge_e": -0.69, "bader_charges_e": {"Mo1": 0.08, "C2": -0.06, "C4": -0.08, "C6": -0.07, "C8": -0.17, "C10": -0.17}, "work_function_eV": {"clean": 4.45, "with_it": 4.1}, "d_band_centre_of_the_bonded_atoms_when_clean_eV": -0.11, "largest_move_of_a_slab_atom_Å": 0.46, "wavenumbers_cm-1": "58 61 73 112 130 145 166 229 233 406 554 565 652 719 742 794 810 833 860 965 980 1028 1041 1098 1115 1224 1320 1338 1371 1398 1407 2988 3091 3101 3115 3132", "structure_Å": "Mo1 0.00 0.00 1.68; C2 -3.89 -0.06 2.72; H3 -3.81 1.02 2.82; C4 -2.84 -0.98 2.94; H5 -1.83 -0.72 3.28; C6 -3.35 -2.29 2.81; H7 -2.79 -3.22 2.96; C8 -4.72 -2.19 2.48; H9 -5.44 -3.00 2.57; C10 -5.07 -0.78 2.43; H11 -6.08 -0.39 2.57; H12 -1.04 1.56 1.82; Si(s) -0.20 -1.35 -0.17; Si(s) 1.76 1.02 0.41; Mo(s) 2.36 -1.57 -0.08; Mo(s) -1.02 1.42 -0.04; Si(s) -4.48 -2.57 0.10; Mo(s) -5.29 -0.06 -0.03"}}, "doubts": ["Some of these results are doubtful; see the notes after them."], "notes_on_the_results": {"doubts": ["On a rigid slab the saddle has no imaginary mode, so its lowest one is left out of the rates."]}, "run_times": ["a search for a fragment's poses with the learned potential PET-MAD (96 atoms): 733 s on 16 vCPUs (Intel Xeon).", "a search for a step's saddles with the learned potential PET-MAD (96 atoms): 2,596 s on 16 vCPUs (AMD EPYC).", "rev-vdW-DF2 search for a saddle and its ends in our DFT code, with the learned potential PET-MAD choosing the steps, 2 runs (96 atoms): 727 to 1,590 s each on 16 vCPUs (AMD EPYC, Intel Xeon).", "rev-vdW-DF2 relaxation of a slab in our DFT code (84 atoms): 23 s on 16 vCPUs (AMD EPYC).", "rev-vdW-DF2 single point on a slab in our DFT code, with a search for lower electronic states, 3 runs (84 to 96 atoms): 23 to 365 s each on 16 vCPUs (AMD EPYC, Intel Xeon).", "r²SCAN+rVV10 single point on a slab in our DFT code, with a search for lower electronic states, 2 runs (84 to 96 atoms): 89 to 378 s each on 16 vCPUs (AMD EPYC, Intel Xeon).", "optB88-vdW single point on a slab in our DFT code, with a search for lower electronic states, 2 runs (84 to 96 atoms): 34 to 82 s each on 16 vCPUs (AMD EPYC, Intel Xeon).", "RPBE single point on a slab in our DFT code, with a search for lower electronic states, 2 runs (84 to 96 atoms): 37 to 43 s each on 16 vCPUs (AMD EPYC).", "searches for saddles and their ends with a learned potential, and not DFT (96 atoms): 30 s on one shared H100.", "rev-vdW-DF2 force constants of an adsorbate by finite differences in our DFT code, 2 runs (96 atoms): 778 to 826 s each on 16 vCPUs (AMD EPYC, Intel Xeon)."]}